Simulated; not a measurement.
{"step": "CF3C(O)CHC(CF)O* → CC(O)CHC(CF3)O* + F*", "face": "Ru(0001)", "about": "Part of a network of reactions for the thermal atomic layer deposition of Ru on itself. The slab was cut from the crystal at rev-vdW-DF2's lattice (a = 2.711, c = 4.276 Å), and is 6.4 Å thick, with its lowest 50% of atoms held. In rev-vdW-DF2's tests of this slab with Cl, CO and an adatom, a finer k-mesh than the energies' moved an energy of adsorption by up to 0.01 eV (0.5%), a wider cell (where the site was the same) by 0.01 eV (0.6%), and more held layers by 0.07 eV (3.3%), where the percentages are of those energies' mean size.", "method": "Plane-wave PAW DFT in our DFT code. rev-vdW-DF2 made the structures and vibrations, from starts that learned potentials proposed, and r²SCAN+rVV10, optB88-vdW and RPBE are single points on those structures. optB88-vdW is close kin to rev-vdW-DF2, so their agreement shows little, and RPBE has no dispersion, so it binds large fragments too weakly. A star marks what is adsorbed. Each fragment is alone in its cell on a clean face, where a film that grows is crowded and rough. Energies are electronic, with no zero-point energy unless they say so. The slab is Ru100, with its lowest 50 atoms held, in a cell of 1.59 nm² by 25 Å, with a dipole correction. Its k-mesh is 2×2 shifted for structures and 3×3 shifted for energies, which are extrapolated from a Gaussian smearing of 0.2 eV. Each energy had a search for lower electronic states. rev-vdW-DF2's also tested for a magnet, and the other methods have spin only where it found one. Wavenumbers are with the slab held still, so by the reduced mass the stretch of a bond to one of its atoms is too low, by up to about half where that atom is much the lighter. Reactants and products are each at their lowest found, and apart, from runs that aren't among those timed here. Atoms count as bonded within 1.22 times the sum of their covalent radii plus 0.1 Å, and hollows of different stacking aren't told apart.", "search": "The learned potential PET-MAD began 18 scans and 40 guesses with the bonds half made, and refined the lowest, which it also tried at 24 other places. Another learned potential climbed from 32 copies of the lowest tops. DFT tried 4 of the lowest paths, and a lower one may exist. Moves between sites and conformers are taken to be faster than the step. One calculator jumped between all these structures, which is the likely cause of any warning on its trajectory's energy.", "known_errors": ["Against 15 barriers of small molecules on Ru, Rh, Ir and NiAl, derived from measurements (three are those of functionals that match molecular beams, one of them RPBE), the mean absolute error was 0.41 eV (46% of the mean size) in rev-vdW-DF2, 0.50 (55%) in r²SCAN+rVV10, 0.35 (39%) in optB88-vdW and 0.16 (18%) in RPBE. On average rev-vdW-DF2 put the 7 from the gas 0.56 eV (77%) too low, the 5 splittings on the surface 0.29 eV (31%) too low and the 3 recombinations 0.28 eV (22%) too high. In rev-vdW-DF2, 29 differences between them of over 0.2 eV (0.87 on average) were 58% off, and 86% had the right sign. So rev-vdW-DF2 missed our pass mark (0.2 eV and 25%, with differences under 50% off and 85% right in sign). RPBE met it. Trends between faces are barely tested. No measured case had a halogen, a precursor or a large ligand, or was on Mo or a silicide.", "A random 162 steps were searched again on PET-MAD alone, about three times as hard and from another seed. In rev-vdW-DF2 its top was over 0.1 eV lower (about 14% of a typical barrier) in 24, and that much higher in 11. Only 10 of the lower ones were converged saddles that lead to the products, and those were at most 0.5 eV lower.", "As a test of the program alone, VASP made r²SCAN+rVV10 single points on the same structures for 1099 steps of smaller fragments without spin. Its barriers differed from our DFT code's by a mean 0.004 eV (0.6% of their mean size), and by at most 0.03."], "outcome": "The top is a saddle that was converged on DFT's forces, with a negative curvature along its mode. DFT relaxations from its two sides gave the structures before and after it. Those could stop at 0.05 eV/Å, so either may be a shelf and no true minimum.", "top_above_the_reactants_eV": {"rev-vdW-DF2": 0.48, "r²SCAN+rVV10": 0.49, "optB88-vdW": 0.46, "RPBE": 0.52, "range": "0.06 eV, 12% of their mean size (0.03 eV without RPBE)"}, "reaction_energy_eV": {"rev-vdW-DF2": -0.72, "r²SCAN+rVV10": -0.93, "optB88-vdW": -0.74, "RPBE": -0.73, "range": "0.21 eV, 27% of their mean size (0.21 eV without RPBE)", "signs": "agree"}, "rates": {"about": "By transition-state theory, at kT/h over the highest in free energy of the top and the two sides, with no tunnelling, diffusion or count of equivalent paths. Where two fragments meet, a constant is per site, and is to be multiplied by both coverages. The adsorbate's atoms vibrate harmonically on a rigid slab, with imaginary modes and those under 50 cm⁻¹ raised to that, which understates the entropy of what is loosely bound.", "°C": [200, 300, 400], "forward": {"rev-vdW-DF2_zero_point_change_to_the_top_eV": -0.05, "rev-vdW-DF2_prefactor_over_the_top_at_300_°C_per_s": "1.1e+13", "log10_rate_constant_per_s": {"rev-vdW-DF2": [8.4, 9.2, 9.8], "r²SCAN+rVV10": [8.3, 9.2, 9.8], "optB88-vdW": [8.6, 9.4, 10.0], "RPBE": [8.0, 8.9, 9.6], "range": [0.6, 0.5, 0.4], "range_without_RPBE": [0.3, 0.2, 0.2]}}, "backward": {"rev-vdW-DF2_zero_point_change_to_the_top_eV": -0.04, "rev-vdW-DF2_prefactor_over_the_top_at_300_°C_per_s": "4.3e+12", "log10_rate_constant_per_s": {"rev-vdW-DF2": [0.2, 2.4, 4.0], "r²SCAN+rVV10": [-2.0, 0.6, 2.4], "optB88-vdW": [0.2, 2.4, 4.0], "RPBE": [-0.3, 2.0, 3.6], "range": [2.2, 1.8, 1.6], "range_without_RPBE": [2.2, 1.8, 1.6]}}}, "in_rev-vdW-DF2": {"apart": {"CF3C(O)CHC(CF)O*": "O to 1 Ru; C to 1 Ru (×3); C to 2 Ru; O to 2 Ru", "CC(O)CHC(CF3)O*": "C to 3 Ru; C to 1 Ru (×3); O to 1 Ru; O to 2 Ru", "F*": "F to 3 Ru"}, "along_the_path": {"before": {"eV_against_the_top_on_the_structures_mesh": -0.33, "parting_C3–F4_Å": 1.4, "bonded": "O to 1 Ru; C to 1 Ru (×3); C to 2 Ru; O to 2 Ru"}, "top": {"eV_against_the_top_on_the_structures_mesh": 0.0, "parting_C3–F4_Å": 1.92, "bonded": "O to 1 Ru; C to 1 Ru (×3); C to 2 Ru; F to 1 Ru; O to 2 Ru"}, "after": {"eV_against_the_top_on_the_structures_mesh": -0.58, "parting_C3–F4_Å": 3.26, "bonded": "O to 2 Ru (×2); C to 1 Ru (×3); C to 3 Ru; F to 1 Ru"}}, "at_the_top": {"bonds_to_the_slab_Å": {"O1–Ru(s)": [2.11], "C2–Ru(s)": [2.17], "C3–Ru(s)": [1.94, 2.06], "F4–Ru(s)": [2.12], "C5–Ru(s)": [2.31], "C7–Ru(s)": [2.18], "O8–Ru(s)": [2.11, 2.33]}, "own_bonds_Å": {"O1–C2": 1.33, "C2–C3": 1.47, "C2–C5": 1.45, "C5–C7": 1.48, "C7–O8": 1.39, "C7–C9": 1.53, "C9–F10": 1.36, "C9–F11": 1.35, "C9–F12": 1.36}, "bader_charge_e": -1.86, "bader_charges_e": {"O1": -1.0, "C2": 0.62, "C3": -0.22, "F4": -0.58, "C5": -0.1, "C7": 0.44, "O8": -0.96, "C9": 1.73, "F10": -0.64, "F11": -0.61, "F12": -0.64}, "work_function_eV": {"clean": 5.29, "with_it": 5.64}, "d_band_centre_of_the_bonded_atoms_when_clean_eV": -1.46, "largest_move_of_a_slab_atom_Å": 0.09, "wavenumbers_cm-1": "263i 54 59 73 108 146 151 195 200 234 294 328 354 366 388 421 465 494 515 543 563 594 666 713 771 862 879 971 1062 1080 1098 1147 1188 1248 1343 3072", "structure_Å": "O1 0.00 0.00 2.01; C2 -1.01 -0.87 2.01; C3 -2.27 -0.35 1.47; F4 -3.73 -1.42 2.10; C5 -0.91 -2.31 2.13; H6 -1.79 -2.80 2.56; C7 0.29 -3.19 2.02; O8 1.53 -2.63 1.76; C9 0.38 -4.24 3.13; F10 1.34 -5.18 2.86; F11 0.71 -3.68 4.31; F12 -0.79 -4.90 3.30; Ru(s) -0.10 0.82 0.07; Ru(s) -1.49 -1.58 0.02; Ru(s) -2.88 0.85 0.08; Ru(s) -4.24 -1.56 0.06; Ru(s) -0.20 -3.91 0.02; Ru(s) 2.54 -3.86 0.06; Ru(s) 1.26 -1.55 -0.03"}}, "notes": ["Whatever has over nine atoms other than H is in a wider cell than the rest. Each energy is taken against its own cell's clean slab."], "run_times": ["a search for a fragment's poses with the learned potential PET-MAD (112 atoms): 1,155 s on 16 vCPUs (Intel Xeon).", "a search for a step's saddles with the learned potential PET-MAD (112 atoms): 1,213 s on 16 vCPUs (Intel Xeon).", "rev-vdW-DF2 search for a saddle and its ends in our DFT code, with the learned potential PET-MAD choosing the steps, 2 runs (112 atoms): 1,461 to 3,263 s each on 16 vCPUs (AMD EPYC).", "rev-vdW-DF2 relaxation of a slab in our DFT code (100 atoms): 82 s on 16 vCPUs (AMD EPYC).", "rev-vdW-DF2 single point on a slab in our DFT code, with a search for lower electronic states, 2 runs (100 atoms): 47 to 779 s each on 16 vCPUs (AMD EPYC).", "r²SCAN+rVV10 single point on a slab in our DFT code, with a search for lower electronic states, 2 runs (100 to 112 atoms): 266 to 397 s each on 16 vCPUs (AMD EPYC).", "optB88-vdW single point on a slab in our DFT code, with a search for lower electronic states, 2 runs (100 to 112 atoms): 78 to 164 s each on 16 vCPUs (AMD EPYC, Intel Xeon).", "RPBE single point on a slab in our DFT code, with a search for lower electronic states, 2 runs (100 to 112 atoms): 54 to 179 s each on 16 vCPUs (AMD EPYC, Intel Xeon).", "searches for saddles and their ends with a learned potential, and not DFT (112 atoms): 27 s on one shared H100.", "a run of our DFT code that needed more memory (112 atoms): 1,125 s on 16 vCPUs (Intel Xeon).", "rev-vdW-DF2 single point on a slab in our DFT code, with a search for lower electronic states (112 atoms): 409 s on 32 vCPUs (AMD EPYC).", "rev-vdW-DF2 force constants of an adsorbate by finite differences in our DFT code, 2 runs (112 atoms): 1,285 to 1,759 s each on 16 vCPUs (AMD EPYC, Intel Xeon)."]}